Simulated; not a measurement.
{"material": "amorphous SiO₂/largely crystalline HfO₂ with an oxide layer of 50% Sn and 50% W, at 10.9×10¹⁴ cations/cm²", "family": "thinner and thicker dipole layers between amorphous silica and largely crystalline hafnia", "design": {"dopant": "W", "codopant": "Sn", "share": 50, "cations": 12}, "added_cations_1e14_per_cm2": {"Sn": 5.44, "W": 5.44}, "method": "Learned potentials made this structure. NEP89 quenched the two films, and PET-MAD relaxed them, and then, with every mass set to 25 u, melted the middle of the stack at 5000 K, held it at 3200 K for 4.5 ps, cooled it to 1400 K in 9 ps and then to 100 K, and relaxed it. r²SCAN at 500 eV (PAW, Γ point, dipole correction) then relaxed it for up to 12 steps, towards 0.12 eV/Å. Atoms tagged 0 stayed where the potentials put them, and those tagged 2 moved as one body. The undoped stacks' and crystalline oxides' values were calculated beforehand in the DFT code, with the same PAW files. A threshold shift is the vacuum step of a blank, which is the same stack with a layer of HfO₂, less this stack's. The blank's layer has as many cations as this one. What HSE06 adds to the blank is taken from a blank with eight. No cell was tested for whether bonds still join the silica to the hafnia.", "check_against_measurements": "At this dose the method failed its check. With La, Al and Y, mean shifts from the blank were 0.37 V off, where predicting no shift gives 0.29, though the three came out in the measured order. From the stack with no layer, which wasn't the check's zero, they were 0.20 V off. The measured values were interpolated or scaled from other doses, and the other elements and quantities are unchecked at this one. No measured shift was compared for Sn. No measured shift was compared for W.", "limits": "There is no silicon channel, gate metal or fixed charge, and the layer was put at the interface by hand. The potentials have no explicit long-range electrostatics. PET-MAD's energies favour large dipoles more than r²SCAN's do, so it probably exaggerates differences between layers. The slab's free faces can set its gap. The melt's height is fixed by an assumed volume for each oxide, which the added thickness mostly repeats.", "note": "This is one small glass. Its step scatters from glass to glass by 0.6 to 1.2 V, depending on the layer, so only the mean of many is a prediction. A state's shares are as the DFT code divides it among the atoms, and another division would give other shares.", "zero_of_the_shifts": "The blank only adds HfO₂ to HfO₂, which should shift nothing, yet its vacuum step lies 0.41 ± 0.05 V from that of the stack with no layer, for an unknown cause. So the zero of these shifts is unsure by about that much, and those from the blank were mostly more negative than the measured ones.", "threshold_shift_of_all_cells_V": {"mean": -0.424, "standard_error": 0.084, "cells": 115, "mean_from_the_stack_with_no_layer": -0.031}, "r2SCAN": {"vacuum_step_hafnia_less_silica_eV": -0.163, "slab_gap_eV": 2.026, "highest_filled_state_shares": {"Si": 0.0, "O": 0.95, "Hf": 0.05, "Sn": 0.0, "W": 0.0}, "lowest_empty_state_shares": {"Si": 0.02, "O": 0.47, "Hf": 0.01, "Sn": 0.12, "W": 0.39}, "threshold_shift_V": -1.56, "largest_force_left_eV_per_angstrom": 0.095, "dopants": {"Sn": {"effective_coordination_number": 4.93, "oxygen_bond_angstrom": 2.015, "share_of_its_oxygens_on_Si": 0.18, "share_of_its_oxygens_on_Hf": 0.39}, "W": {"effective_coordination_number": 4.25, "oxygen_bond_angstrom": 1.812, "share_of_its_oxygens_on_Si": 0.12, "share_of_its_oxygens_on_Hf": 0.42}}, "Si_O_Si_bridges": 44, "oxygens_on_one_Si": 8, "O_O_bonds": 0}, "structure_from_the_learned_potentials": {"cell_angstrom": [10.5, 10.5, 32.0], "elements": "Si Si O O Si O O Si O Si Si Si O O O O Si Si O O O O Si O O O O O Si O Si O O O O O Si O Si O Si O O O O O O O O O Si O Si Si Si Si O Si O O O O O Si Si O O O O O O Si O O O O O O Hf O O O O O Hf O O Hf O Hf O O Hf O O O Hf Hf O Hf Hf O O Hf O O O O Hf Hf O Hf Hf Hf O O O O Hf O O O O O O O Hf O Hf Hf O O Hf O O O O Hf Hf Hf O Hf O O Sn O O O O Sn O O O Sn O W O O O O W O O O O W O Sn O O Sn O O O O O W O O O O O W Sn W O", "tags": "100111101110010111010010101001011010100111000111111010001110000100111010112212212112222221111121121222211212222121211112221111112122212121211122111111111111111111111111111111111111111111", "positions_angstrom": [[4.932, 3.69, 11.194], [10.06, 7.42, 6.405], [2.42, 7.739, 7.543], [3.292, 8.003, 9.883], [1.685, 2.79, 14.161], [0.846, 3.441, 9.663], [6.408, 3.516, 10.589], [6.4, 3.985, 6.951], [5.354, 9.897, 10.389], [3.11, 1.199, 11.962], [7.979, 10.35, 12.291], [7.18, 6.887, 6.098], [9.618, 8.591, 7.456], [4.144, 0.125, 12.601], [2.889, 2.609, 8.467], [0.418, 9.611, 9.768], [10.187, 3.509, 10.759], [7.597, 4.25, 9.754], [6.654, 5.325, 6.008], [10.109, 4.934, 11.543], [2.307, 5.9, 5.747], [6.117, 7.909, 5.368], [2.054, 5.768, 13.415], [0.992, 3.598, 6.941], [4.137, 4.504, 10.07], [8.722, 7.001, 5.539], [9.932, 7.404, 10.666], [6.251, 1.048, 8.515], [8.091, 9.01, 7.821], [2.498, 6.273, 11.919], [3.432, 8.661, 8.393], [2.256, 0.73, 10.678], [1.878, 4.167, 13.329], [0.709, 1.144, 8.388], [8.838, 3.268, 9.932], [4.889, 4.062, 7.52], [9.119, 6.229, 11.42], [2.571, 5.163, 8.222], [4.986, 8.916, 5.993], [2.619, 0.07, 18.328], [1.571, 0.145, 9.334], [2.563, 2.623, 15.469], [0.806, 8.001, 5.5], [0.138, 6.085, 7.165], [6.625, 2.439, 6.37], [9.471, 4.851, 18.48], [7.494, 0.775, 11.019], [7.756, 3.916, 13.823], [10.198, 2.365, 11.894], [7.881, 5.695, 10.471], [2.873, 7.765, 11.431], [2.778, 10.134, 8.386], [0.055, 8.824, 11.114], [1.266, 2.675, 8.276], [3.678, 4.028, 8.587], [6.469, 0.862, 6.89], [1.524, 8.633, 11.841], [5.13, 9.518, 11.969], [5.123, 4.385, 12.69], [7.447, 4.266, 8.15], [7.717, 10.283, 6.834], [4.834, 8.659, 7.599], [3.55, 8.438, 5.306], [6.686, 0.106, 9.771], [1.484, 5.181, 6.996], [7.299, 7.582, 7.584], [4.136, 2.354, 11.48], [7.751, 9.466, 9.316], [9.399, 9.581, 12.012], [5.354, 0.035, 5.965], [4.276, 8.155, 12.208], [2.321, 7.546, 5.928], [4.986, 7.902, 22.68], [2.563, 1.196, 23.007], [3.683, 4.373, 26.643], [6.129, 7.868, 26.69], [7.871, 0.718, 23.054], [6.448, 6.116, 24.878], [7.565, 0.868, 25.158], [4.035, 1.42, 20.532], [3.728, 6.112, 24.682], [7.828, 4.447, 23.106], [7.934, 6.046, 20.99], [8.982, 9.615, 24.682], [7.566, 4.367, 25.164], [8.936, 7.868, 26.639], [3.682, 0.868, 26.634], [2.317, 7.865, 25.16], [6.124, 0.863, 26.683], [1.194, 2.729, 22.4], [0.286, 6.445, 20.446], [2.45, 7.883, 23.001], [8.968, 9.538, 22.558], [5.154, 0.509, 22.879], [8.93, 0.87, 26.635], [5.106, 9.312, 20.543], [1.248, 8.149, 21.261], [10.23, 6.115, 26.267], [10.3, 7.718, 22.673], [2.317, 4.367, 25.164], [4.982, 9.614, 26.262], [6.447, 2.618, 24.876], [1.202, 9.616, 24.88], [5.798, 2.314, 17.471], [1.751, 2.877, 20.572], [6.128, 4.363, 26.694], [10.245, 4.175, 22.462], [8.976, 2.621, 24.682], [4.979, 6.114, 26.27], [2.314, 0.868, 25.163], [3.727, 2.624, 24.684], [9.259, 5.918, 22.532], [7.568, 7.865, 25.164], [3.776, 6.005, 22.517], [1.198, 6.115, 24.873], [0.654, 2.911, 18.012], [3.476, 8.325, 18.577], [7.78, 7.87, 23.066], [8.525, 2.588, 22.46], [8.934, 4.373, 26.64], [3.73, 9.613, 24.678], [1.197, 2.616, 24.873], [2.526, 4.367, 23.094], [4.271, 4.014, 21.297], [10.195, 1.471, 22.34], [7.832, 9.068, 20.815], [9.199, 9.516, 19.332], [5.978, 6.154, 14.768], [10.229, 9.615, 26.269], [3.371, 3.358, 19.593], [0.879, 7.864, 26.69], [0.873, 0.868, 26.692], [4.979, 2.616, 26.269], [2.937, 5.171, 18.911], [0.877, 4.364, 26.69], [5.7, 5.716, 22.137], [3.686, 7.866, 26.632], [3.907, 9.534, 22.552], [10.228, 2.616, 26.267], [4.47, 2.262, 22.645], [2.65, 9.653, 20.932], [6.478, 4.317, 20.836], [6.453, 9.614, 24.87], [8.976, 6.118, 24.682], [1.5, 8.938, 17.145], [2.885, 8.632, 15.788], [7.697, 2.656, 17.527], [5.602, 3.547, 19.092], [8.7, 6.782, 12.883], [4.208, 7.239, 15.624], [0.577, 8.662, 18.93], [7.909, 9.653, 17.518], [2.077, 1.628, 13.099], [9.161, 2.492, 13.537], [5.53, 3.493, 15.58], [7.102, 9.627, 15.978], [5.692, 8.552, 16.052], [0.644, 6.463, 13.858], [3.292, 6.016, 14.419], [6.35, 2.721, 22.02], [9.584, 7.266, 14.614], [6.438, 0.764, 15.803], [0.133, 2.714, 14.725], [8.332, 3.252, 20.483], [0.794, 0.178, 16.477], [3.988, 6.66, 18.996], [0.061, 8.286, 15.676], [1.862, 1.694, 17.096], [1.026, 6.661, 17.482], [8.953, 6.082, 15.649], [9.288, 2.801, 18.712], [10.324, 9.618, 21.08], [3.074, 6.842, 20.767], [8.205, 8.777, 14.774], [8.832, 7.514, 18.496], [4.555, 6.247, 17.269], [10.228, 6.436, 18.69], [9.312, 0.893, 19.164], [3.638, 2.46, 17.803], [6.635, 9.432, 12.609], [5.362, 0.499, 18.403], [5.628, 6.592, 19.732], [6.086, 4.487, 14.253], [6.556, 7.548, 21.439], [4.049, 10.396, 19.534], [8.165, 0.846, 13.556]]}, "structure_after_r2SCAN": {"cell_angstrom": [10.5, 10.5, 32.0], "elements": "Si Si O O Si O O Si O Si Si Si O O O O Si Si O O O O Si O O O O O Si O Si O O O O O Si O Si O Si O O O O O O O O O Si O Si Si Si Si O Si O O O O O Si Si O O O O O O Si O O O O O O Hf O O O O O Hf O O Hf O Hf O O Hf O O O Hf Hf O Hf Hf O O Hf O O O O Hf Hf O Hf Hf Hf O O O O Hf O O O O O O O Hf O Hf Hf O O Hf O O O O Hf Hf Hf O Hf O O Sn O O O O Sn O O O Sn O W O O O O W O O O O W O Sn O O Sn O O O O O W O O O O O W Sn W O", "tags": "100111101110010111010010101001011010100111000111111010001110000100111010112212212112222221111121121222211212222121211112221111112122212121211122111111111111111111111111111111111111111111", "positions_angstrom": [[4.962, 3.579, 11.146], [10.06, 7.42, 6.405], [2.42, 7.739, 7.543], [3.33, 7.964, 9.861], [1.875, 2.693, 14.184], [0.868, 3.447, 9.646], [6.413, 3.393, 10.49], [6.4, 3.985, 6.951], [5.385, 9.877, 10.382], [3.144, 1.111, 11.938], [8.049, 10.283, 12.252], [7.18, 6.887, 6.098], [9.618, 8.591, 7.456], [4.204, 0.074, 12.592], [2.889, 2.609, 8.467], [0.444, 9.522, 9.708], [10.22, 3.429, 10.75], [7.624, 4.179, 9.755], [6.654, 5.325, 6.008], [10.17, 4.828, 11.56], [2.307, 5.9, 5.747], [6.117, 7.909, 5.368], [2.299, 5.634, 13.42], [0.992, 3.598, 6.941], [4.16, 4.468, 10.073], [8.722, 7.001, 5.539], [9.965, 7.286, 10.59], [6.251, 1.048, 8.515], [8.091, 9.01, 7.821], [2.651, 6.184, 11.915], [3.432, 8.661, 8.393], [2.237, 0.637, 10.691], [2.069, 4.044, 13.307], [0.709, 1.144, 8.388], [8.874, 3.203, 9.906], [4.889, 4.062, 7.52], [9.2, 6.132, 11.438], [2.571, 5.163, 8.222], [4.986, 8.916, 5.993], [3.087, -0.207, 18.238], [1.555, 0.116, 9.325], [2.824, 2.517, 15.431], [0.806, 8.001, 5.5], [0.138, 6.085, 7.165], [6.625, 2.439, 6.37], [9.999, 4.581, 18.375], [7.527, 0.752, 11.02], [7.964, 3.79, 13.669], [10.282, 2.239, 11.827], [7.914, 5.585, 10.55], [2.934, 7.69, 11.413], [2.778, 10.134, 8.386], [0.086, 8.708, 11.045], [1.266, 2.675, 8.276], [3.678, 4.028, 8.587], [6.469, 0.862, 6.89], [1.543, 8.504, 11.792], [5.19, 9.468, 11.961], [5.249, 4.174, 12.662], [7.447, 4.266, 8.15], [7.717, 10.283, 6.834], [4.834, 8.659, 7.599], [3.55, 8.438, 5.306], [6.703, 0.108, 9.774], [1.484, 5.181, 6.996], [7.299, 7.582, 7.584], [4.131, 2.255, 11.37], [7.761, 9.464, 9.309], [9.436, 9.489, 11.916], [5.354, 0.035, 5.965], [4.334, 8.11, 12.173], [2.321, 7.546, 5.928], [5.507, 7.67, 22.605], [3.112, 0.909, 22.962], [4.246, 4.099, 26.605], [6.691, 7.593, 26.653], [8.413, 0.448, 23.011], [7.01, 5.841, 24.841], [8.127, 0.593, 25.121], [4.553, 1.122, 20.451], [4.29, 5.838, 24.645], [8.352, 4.186, 23.048], [8.444, 5.783, 20.938], [9.544, 9.341, 24.644], [8.128, 4.092, 25.127], [9.498, 7.594, 26.602], [4.244, 0.594, 26.596], [2.879, 7.59, 25.122], [6.686, 0.589, 26.646], [1.719, 2.454, 22.369], [0.826, 6.171, 20.35], [2.983, 7.611, 22.949], [9.48, 9.268, 22.521], [5.693, 0.231, 22.808], [9.492, 0.595, 26.597], [5.625, 9.02, 20.419], [1.746, 7.877, 21.201], [10.792, 5.841, 26.23], [10.83, 7.432, 22.611], [2.879, 4.092, 25.127], [5.544, 9.339, 26.224], [7.009, 2.343, 24.838], [1.764, 9.342, 24.843], [6.26, 2.049, 17.429], [2.281, 2.598, 20.543], [6.69, 4.088, 26.656], [10.787, 3.917, 22.429], [9.538, 2.346, 24.644], [5.541, 5.84, 26.232], [2.876, 0.593, 25.125], [4.289, 2.349, 24.646], [9.772, 5.642, 22.504], [8.131, 7.591, 25.126], [4.28, 5.746, 22.494], [1.76, 5.841, 24.836], [1.101, 2.595, 18.012], [3.956, 8.043, 18.504], [8.314, 7.579, 23.024], [9.053, 2.318, 22.417], [9.496, 4.099, 26.602], [4.292, 9.339, 24.64], [1.759, 2.342, 24.835], [3.079, 4.091, 23.051], [4.803, 3.731, 21.254], [10.723, 1.211, 22.258], [8.316, 8.799, 20.791], [9.656, 9.23, 19.293], [6.273, 5.963, 14.671], [10.791, 9.34, 26.232], [3.89, 3.066, 19.567], [1.441, 7.589, 26.652], [1.435, 0.593, 26.654], [5.541, 2.342, 26.231], [3.43, 4.873, 18.876], [1.439, 4.089, 26.653], [6.2, 5.455, 22.116], [4.248, 7.592, 26.595], [4.405, 9.294, 22.521], [10.79, 2.342, 26.229], [5.018, 1.992, 22.611], [3.159, 9.379, 20.869], [6.984, 4.053, 20.805], [7.015, 9.34, 24.833], [9.538, 5.843, 24.644], [1.934, 8.73, 17.108], [3.211, 8.376, 15.662], [8.168, 2.422, 17.414], [6.102, 3.224, 19.07], [8.916, 6.71, 12.911], [4.538, 6.992, 15.62], [1.052, 8.409, 18.883], [8.282, 9.353, 17.511], [2.135, 1.518, 13.098], [9.376, 2.349, 13.543], [5.876, 3.282, 15.528], [7.427, 9.401, 15.999], [6.005, 8.334, 16.023], [0.912, 6.334, 13.901], [3.594, 5.81, 14.368], [6.886, 2.455, 21.984], [9.862, 7.132, 14.645], [6.826, 0.555, 15.789], [0.32, 2.633, 14.743], [8.848, 3.002, 20.427], [1.289, -0.04, 16.354], [4.46, 6.372, 18.963], [0.311, 8.102, 15.769], [2.339, 1.449, 17.062], [1.528, 6.43, 17.395], [9.192, 5.935, 15.642], [9.729, 2.523, 18.643], [10.812, 9.345, 21.03], [3.59, 6.579, 20.71], [8.516, 8.668, 14.72], [9.327, 7.242, 18.454], [4.969, 5.957, 17.196], [10.735, 6.169, 18.61], [9.726, 0.602, 19.065], [4.109, 2.22, 17.718], [6.7, 9.382, 12.591], [5.819, 0.216, 18.303], [6.108, 6.249, 19.671], [6.301, 4.292, 14.172], [7.071, 7.263, 21.407], [4.531, 10.085, 19.465], [8.319, 0.749, 13.52]]}, "run_times": ["melt and quench of 2 cells with the learned potential PET-MAD, 64 runs (186 atoms): 2,515 to 9,291 s each on 4 vCPUs (AMD EPYC, Intel Xeon).", "r²SCAN relaxation, 127 runs (186 atoms): 167 to 864 s each on 16 vCPUs (AMD EPYC, Intel Xeon).", "HSE06 single point, 4 runs (186 atoms): 613 to 890 s each on 16 vCPUs (AMD EPYC)."]}